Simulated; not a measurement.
{"material": "amorphous SiO₂/largely crystalline HfO₂ with an oxide layer of 75% Tl and 25% Lu", "family": "dipole layers between amorphous silica and largely crystalline hafnia", "design": {"dopant": "Tl", "codopant": "Lu", "share": 25}, "added_cations_1e14_per_cm2": {"Lu": 1.81, "Tl": 5.44}, "method": "Learned potentials made this structure. NEP89 quenched the two films, and PET-MAD relaxed them, and then, with every mass set to 25 u, melted the middle of the stack at 5000 K, held it at 3200 K for 4.5 ps, cooled it to 1400 K in 9 ps and then to 100 K, and relaxed it. r²SCAN at 500 eV (PAW, Γ point, dipole correction) then relaxed it for up to 12 steps, towards 0.12 eV/Å. Atoms tagged 0 stayed where the potentials put them, and those tagged 2 moved as one body. The undoped stacks' and crystalline oxides' values were calculated beforehand in the DFT code, with the same PAW files. A threshold shift is the vacuum step of a blank, which is the same stack with a layer of HfO₂, less this stack's.", "check_against_measurements": "This method missed its check: for six elements, differences between mean shifts were 0.32 V off, where 0.25 was allowed and predicting no change gives 0.44. That supports a large change's direction, and not its size. The other quantities are unchecked. No measured shift was compared for Lu. No measured shift was compared for Tl.", "limits": "There is no silicon channel, gate metal or fixed charge, and the layer was put at the interface by hand. The potentials have no explicit long-range electrostatics. PET-MAD's energies favour large dipoles more than r²SCAN's do, so it probably exaggerates differences between layers. The slab's free faces can set its gap. The melt's height is fixed by an assumed volume for each oxide, which the added thickness mostly repeats.", "note": "This is one small glass. Its step scatters from glass to glass by 0.6 to 1.2 V, depending on the layer, so only the mean of many is a prediction. A state's shares are as the DFT code divides it among the atoms, and another division would give other shares.", "zero_of_the_shifts": "The blank only adds HfO₂ to HfO₂, which should shift nothing, yet its vacuum step lies 0.26 ± 0.05 V from that of the stack with no layer, for an unknown cause. So the zero of these shifts is unsure by about that much, and those from the blank were mostly more negative than the measured ones.", "threshold_shift_of_all_cells_V": {"mean": -0.872, "standard_error": 0.071, "cells": 125, "mean_from_the_stack_with_no_layer": -0.607}, "r2SCAN": {"vacuum_step_hafnia_less_silica_eV": -0.584, "slab_gap_eV": 3.344, "highest_filled_state_shares": {"O": 0.67, "Si": 0.03, "Hf": 0.01, "Lu": 0.01, "Tl": 0.28}, "lowest_empty_state_shares": {"O": 0.36, "Si": 0.01, "Hf": 0.03, "Lu": 0.04, "Tl": 0.56}, "threshold_shift_V": -0.443, "largest_force_left_eV_per_angstrom": 0.103, "dopants": {"Lu": {"effective_coordination_number": 4.47, "oxygen_bond_angstrom": 2.155, "share_of_its_oxygens_on_Si": 0.38, "share_of_its_oxygens_on_Hf": 0.62}, "Tl": {"effective_coordination_number": 4.28, "oxygen_bond_angstrom": 2.764, "share_of_its_oxygens_on_Si": 0.61, "share_of_its_oxygens_on_Hf": 0.54}}, "Si_O_Si_bridges": 42, "oxygens_on_one_Si": 12, "O_O_bonds": 0}, "structure_from_the_learned_potentials": {"cell_angstrom": [10.5, 10.5, 29.0], "elements": "O Si O Si O O O O O O Si O Si O O O O Si O Si O O O Si O O Si O O O O Si Si Si O O Si O Si O O O O O O O Si Si Si O Si O Si Si O Si O O O O Si O Si Si O O O O O O Si O O Hf O O O O O O O Hf O O Hf O O Hf Hf Hf Hf O O O O O Hf O O O O O Hf O Hf Hf Hf O Hf O Hf Hf O O O Hf O Hf Hf O O O O Hf O O O O O O Hf O O Hf O O Hf O O Hf Hf O O O Lu Tl O Tl O Tl O Tl Tl O O O Lu Tl", "tags": "10001100010110110101101110011001111100011100111000100111100001000000010011211212221112221112221121211221212112211211211221221222211222112112221111111111111111", "positions_angstrom": [[0.93, 0.77, 10.36], [8.499, 0.38, 6.419], [6.005, 5.307, 8.012], [9.253, 5.872, 6.954], [8.416, 2.878, 11.507], [6.805, 3.73, 9.974], [2.183, 1.842, 8.2], [8.112, 10.235, 7.862], [0.698, 2.908, 6.28], [6.112, 9.135, 9.518], [9.8, 2.844, 7.127], [8.816, 5.332, 10.518], [1.067, 2.022, 9.362], [5.594, 0.103, 7.393], [2.731, 10.077, 13.352], [8.963, 0.422, 11.269], [1.512, 9.627, 7.869], [6.49, 8.213, 10.845], [10.091, 1.973, 8.463], [9.168, 6.806, 9.868], [2.268, 5.753, 10.143], [7.318, 10.379, 5.407], [6.938, 1.092, 9.67], [3.025, 4.382, 10.407], [6.583, 1.169, 12.237], [7.854, 5.862, 6.122], [1.434, 7.113, 6.105], [0.318, 9.22, 12.05], [2.581, 8.31, 9.877], [1.994, 0.681, 5.84], [9.397, 4.352, 7.493], [1.751, 7.17, 10.79], [0.031, 0.193, 11.63], [1.704, 0.673, 13.912], [2.182, 7.221, 12.327], [5.534, 6.851, 10.936], [5.011, 2.874, 6.204], [5.503, 6.865, 5.904], [4.252, 7.87, 5.912], [8.045, 7.783, 10.527], [6.286, 8.991, 12.248], [6.716, 4.932, 12.239], [9.069, 6.907, 8.218], [4.816, 9.271, 5.196], [0.159, 7.156, 10.365], [1.819, 3.222, 10.299], [7.741, 4.308, 11.136], [2.5, 8.381, 8.26], [2.096, 2.129, 6.596], [8.59, 2.023, 6.397], [5.252, 5.729, 12.128], [5.71, 4.23, 5.623], [5.738, 3.947, 8.888], [8.767, 2.197, 17.985], [9.569, 3.404, 18.656], [7.691, 1.402, 11.11], [2.606, 1.937, 14.45], [1.685, 7.072, 7.724], [0.053, 6.23, 5.986], [9.991, 10.393, 6.113], [1.025, 9.971, 6.338], [4.194, 4.0, 9.384], [6.66, 10.376, 8.575], [6.28, 5.552, 6.41], [3.852, 8.416, 7.379], [5.303, 1.534, 5.322], [3.381, 3.003, 6.17], [5.571, 2.79, 7.749], [1.128, 8.597, 5.51], [0.548, 1.193, 12.873], [5.718, 0.02, 5.77], [2.946, 6.941, 5.419], [10.268, 5.881, 17.72], [0.847, 4.185, 18.084], [6.386, 9.137, 21.984], [6.031, 1.636, 14.802], [7.928, 4.936, 20.128], [6.383, 3.89, 21.985], [8.127, 2.496, 16.511], [8.136, 3.564, 23.796], [8.136, 8.816, 23.797], [4.634, 5.004, 22.279], [3.028, 0.23, 17.596], [0.907, 5.074, 20.053], [4.323, 9.341, 16.732], [9.884, 9.138, 21.981], [1.142, 1.122, 23.744], [8.134, 10.253, 22.271], [2.231, 1.809, 16.446], [3.119, 0.952, 19.627], [6.056, 2.248, 16.614], [9.888, 1.164, 21.79], [4.636, 1.122, 23.743], [2.882, 3.891, 21.986], [2.234, 2.655, 18.566], [8.304, 10.166, 14.661], [4.636, 10.252, 22.272], [4.669, 10.232, 20.022], [1.133, 3.562, 23.804], [5.947, 4.035, 17.862], [9.741, 7.865, 19.543], [6.385, 6.414, 21.794], [2.884, 7.668, 23.376], [7.354, 1.903, 18.836], [2.884, 2.415, 23.371], [3.928, 4.023, 18.375], [9.885, 2.418, 23.372], [9.764, 0.916, 17.882], [9.633, 9.874, 16.188], [1.13, 8.815, 23.798], [1.135, 5.003, 22.278], [10.006, 9.792, 19.334], [2.957, 8.05, 15.893], [2.887, 1.168, 21.784], [2.553, 5.321, 17.689], [9.65, 5.972, 19.704], [4.631, 3.562, 23.8], [6.409, 3.541, 19.82], [6.548, 10.45, 13.839], [9.888, 3.887, 21.985], [8.128, 1.125, 23.741], [5.52, 8.457, 18.022], [1.141, 6.375, 23.748], [1.134, 10.254, 22.27], [0.859, 3.235, 16.317], [2.889, 6.418, 21.791], [2.883, 9.142, 21.989], [9.884, 6.414, 21.794], [8.137, 6.374, 23.749], [0.516, 9.21, 17.671], [6.579, 10.013, 18.868], [6.383, 1.165, 21.785], [4.636, 8.812, 23.797], [6.386, 7.666, 23.376], [4.017, 2.856, 16.603], [8.134, 10.129, 20.139], [9.885, 7.67, 23.373], [5.686, 0.436, 17.294], [4.786, 4.854, 20.058], [6.383, 2.417, 23.369], [8.137, 5.004, 22.276], [4.635, 6.371, 23.753], [5.144, 9.343, 14.91], [4.616, 2.373, 19.523], [1.088, 7.412, 16.87], [9.489, 7.628, 13.124], [4.824, 6.404, 13.507], [9.443, 3.089, 14.388], [8.152, 9.408, 17.594], [2.842, 4.576, 14.267], [3.987, 4.641, 11.771], [3.076, 7.519, 19.69], [3.858, 0.419, 11.038], [1.301, 10.409, 20.102], [10.123, 8.073, 15.546], [0.931, 0.369, 15.376], [3.503, 8.116, 13.771], [7.469, 7.142, 16.563]]}, "structure_after_r2SCAN": {"cell_angstrom": [10.5, 10.5, 29.0], "elements": "O Si O Si O O O O O O Si O Si O O O O Si O Si O O O Si O O Si O O O O Si Si Si O O Si O Si O O O O O O O Si Si Si O Si O Si Si O Si O O O O Si O Si Si O O O O O O Si O O Hf O O O O O O O Hf O O Hf O O Hf Hf Hf Hf O O O O O Hf O O O O O Hf O Hf Hf Hf O Hf O Hf Hf O O O Hf O Hf Hf O O O O Hf O O O O O O Hf O O Hf O O Hf O O Hf Hf O O O Lu Tl O Tl O Tl O Tl Tl O O O Lu Tl", "tags": "10001100010110110101101110011001111100011100111000100111100001000000010011211212221112221112221121211221212112211211211221221222211222112112221111111111111111", "positions_angstrom": [[0.937, 0.72, 10.317], [8.499, 0.38, 6.419], [6.005, 5.307, 8.012], [9.253, 5.872, 6.954], [8.421, 2.838, 11.473], [6.811, 3.715, 9.957], [2.183, 1.842, 8.2], [8.112, 10.235, 7.862], [0.698, 2.908, 6.28], [6.128, 9.106, 9.481], [9.8, 2.844, 7.127], [8.829, 5.293, 10.482], [1.068, 1.998, 9.361], [5.594, 0.103, 7.393], [2.744, 10.02, 13.183], [8.968, 0.39, 11.173], [1.512, 9.627, 7.869], [6.478, 8.155, 10.788], [10.091, 1.973, 8.463], [9.171, 6.778, 9.857], [2.271, 5.722, 10.119], [7.318, 10.379, 5.407], [6.924, 1.104, 9.631], [3.027, 4.353, 10.397], [6.584, 1.093, 12.161], [7.854, 5.862, 6.122], [1.434, 7.113, 6.105], [0.269, 9.162, 11.99], [2.584, 8.282, 9.872], [1.994, 0.681, 5.84], [9.397, 4.352, 7.493], [1.751, 7.134, 10.771], [0.022, 0.14, 11.569], [1.725, 0.597, 13.798], [2.176, 7.167, 12.306], [5.543, 6.778, 10.856], [5.011, 2.874, 6.204], [5.503, 6.865, 5.904], [4.252, 7.87, 5.912], [8.042, 7.745, 10.508], [6.235, 8.917, 12.186], [6.731, 4.895, 12.217], [9.069, 6.907, 8.218], [4.816, 9.271, 5.196], [0.165, 7.113, 10.339], [1.822, 3.189, 10.307], [7.757, 4.274, 11.117], [2.5, 8.381, 8.26], [2.096, 2.129, 6.596], [8.59, 2.023, 6.397], [5.269, 5.684, 12.079], [5.71, 4.23, 5.623], [5.738, 3.947, 8.888], [8.845, 2.06, 17.85], [9.643, 3.272, 18.52], [7.701, 1.373, 11.063], [2.641, 1.849, 14.332], [1.685, 7.072, 7.724], [0.053, 6.23, 5.986], [9.991, 10.393, 6.113], [1.025, 9.971, 6.338], [4.189, 4.0, 9.358], [6.66, 10.376, 8.575], [6.28, 5.552, 6.41], [3.852, 8.416, 7.379], [5.303, 1.534, 5.322], [3.381, 3.003, 6.17], [5.571, 2.79, 7.749], [1.128, 8.597, 5.51], [0.536, 1.133, 12.808], [5.718, 0.02, 5.77], [2.946, 6.941, 5.419], [10.343, 5.752, 17.576], [0.922, 4.061, 17.958], [6.457, 9.006, 21.824], [6.109, 1.555, 14.687], [7.999, 4.8, 19.967], [6.454, 3.759, 21.825], [8.214, 2.36, 16.375], [8.207, 3.433, 23.636], [8.206, 8.684, 23.637], [4.704, 4.874, 22.118], [3.097, 0.11, 17.462], [0.984, 4.95, 19.905], [4.4, 9.228, 16.643], [9.955, 9.007, 21.82], [1.213, 0.991, 23.583], [8.205, 10.122, 22.11], [2.286, 1.679, 16.326], [3.182, 0.834, 19.485], [6.127, 2.133, 16.499], [9.958, 1.033, 21.629], [4.707, 0.991, 23.583], [2.953, 3.76, 21.826], [2.304, 2.529, 18.431], [8.367, 10.065, 14.529], [4.707, 10.121, 22.111], [4.727, 10.106, 19.871], [1.204, 3.431, 23.644], [6.026, 3.922, 17.721], [9.719, 7.726, 19.37], [6.456, 6.283, 21.634], [2.955, 7.537, 23.215], [7.423, 1.77, 18.688], [2.955, 2.284, 23.21], [4.006, 3.901, 18.229], [9.956, 2.287, 23.211], [9.84, 0.776, 17.756], [9.681, 9.738, 16.058], [1.201, 8.684, 23.638], [1.206, 4.872, 22.118], [10.075, 9.652, 19.205], [3.033, 7.952, 15.788], [2.958, 1.037, 21.623], [2.626, 5.199, 17.53], [9.715, 5.839, 19.561], [4.701, 3.431, 23.639], [6.483, 3.42, 19.677], [6.6, 10.364, 13.757], [9.959, 3.756, 21.824], [8.199, 0.994, 23.581], [5.601, 8.327, 17.906], [1.212, 6.244, 23.587], [1.204, 10.123, 22.11], [0.91, 3.098, 16.199], [2.96, 6.287, 21.631], [2.954, 9.012, 21.828], [9.955, 6.283, 21.634], [8.208, 6.243, 23.589], [0.571, 9.059, 17.544], [6.641, 9.903, 18.745], [6.454, 1.034, 21.625], [4.707, 8.681, 23.637], [6.457, 7.535, 23.215], [4.085, 2.724, 16.461], [8.209, 10.016, 19.991], [9.956, 7.539, 23.213], [5.749, 0.32, 17.17], [4.857, 4.735, 19.902], [6.454, 2.286, 23.208], [8.208, 4.873, 22.116], [4.706, 6.24, 23.593], [5.163, 9.306, 14.804], [4.699, 2.245, 19.358], [1.166, 7.275, 16.724], [9.523, 7.51, 13.061], [4.863, 6.37, 13.453], [9.509, 3.116, 14.338], [8.201, 9.295, 17.435], [2.913, 4.496, 14.304], [4.009, 4.598, 11.742], [3.187, 7.381, 19.542], [3.903, 0.414, 10.995], [1.38, 10.261, 19.952], [10.189, 7.946, 15.409], [0.991, 0.242, 15.26], [3.563, 8.081, 13.692], [7.588, 6.925, 16.653]]}, "run_times": ["melt and quench of 2 cells with the learned potential PET-MAD, 64 runs (158 atoms): 1,978 to 5,809 s each on 4 vCPUs (AMD EPYC, Intel Xeon).", "r²SCAN relaxation, 126 runs (158 atoms): 113 to 1,008 s each on 16 vCPUs (AMD EPYC, Intel Xeon).", "HSE06 single point, 3 runs (158 atoms): 393 to 486 s each on 16 vCPUs (AMD EPYC)."]}